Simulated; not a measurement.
{"formula": "Y2S3", "space_group": "Pnma", "property": "point defect", "of": {"defect": "N on S's site", "site": ["S", "4c", 0.1188, 0.25, 0.9445]}, "method": {"name": "HSE06 supercell at one k-point, with the atoms held where r²SCAN left them after a search in PBEsol, and corrected for its size", "program": "VASP 6.6.1, with our DFT code for the band gap and the permittivities, and pydefect 0.10.1 for the correction"}, "notes": ["Charges from +1 to −1 were calculated, in a supercell of 60 atoms whose images lie 10.5 Å apart. There, at one mean-value k-point, away from Γ, VASP relaxed twelve defect structures with PBEsol, and then, with r²SCAN, the best at each charge that the defect held. A relaxation stops, often at its first step in the second functional, once it is predicted to gain under 4 meV more in the first or 8 meV in the second, and that gain is counted. One that runs out of steps may have up to 50 meV left. The size correction (after Kumagai and Oba) uses a static permittivity of 16.5 to 18.2 by axis. Of three sites it is on the one that is lowest at a charge of −1, by 0.12 and 0.32 eV in PBEsol. Its other charges were started only there, and on another site its levels may differ.", "Only the nearest neighbours are listed, so longer bonds may be left out.", "The remaining notes are on the crystal's structure and ground state.", "A real form can lie above another if it is made at high pressure or temperature. DFT can also misrank two forms, as r²SCAN puts rutile above anatase, and hcp Co above bcc."], "caution": "The crystal's structure or ground state is in some doubt; see the notes after the results.", "values": {"host_band_gap_eV": 1.45, "stable_charges": [1, -1], "transition_levels": [{"charges": "+1/-1", "above_valence_band_eV": 1.01, "below_conduction_band_eV": 0.44}]}, "structure": {"cell": {"a": 10.638, "b": 3.872, "c": 10.512}, "sites": [["Y", "4c", 0.0099, 0.25, 0.1869], ["Y", "4c", 0.1916, 0.25, 0.5046], ["S", "4c", 0.1188, 0.25, 0.9445], ["S", "4c", 0.273, 0.25, 0.1949], ["S", "4c", 0.4535, 0.25, 0.8729]], "relaxed_in": "r²SCAN", "starting_structure": "a calculated one from the Materials Project"}, "ground_state": {"method": "r²SCAN", "program": "our DFT code", "energy_above_hull_meV_per_atom": 17, "magnetic_order": "none"}, "notes_on_the_results": {"notes": ["VASP then ran HSE06 on two of the defect's structures and on the perfect cell, with the atoms held. Those are the states that were stable in r²SCAN or might become so, and the hybrid hasn't tested any other charge. The valence-band top is the perfect cell's highest level, moved by r²SCAN's step from its k-point to the true top, and the gap of 1.5 eV is HSE06's by our DFT code.", "As the Fermi level rises through the gap, the defect's charge goes from +1 to −1. (+1/−1) lies 1.01 eV above the valence-band top and 0.44 eV below the conduction-band bottom. It takes more than one electron at once (negative U), and there the charge 0 lies 0.42 eV higher by a hydrogen-like estimate.", "Counting from the valence-band top, the study from r²SCAN's energies, in the same gap, has (+1/−1) at 0.93 eV.", "At a charge of −1, it has 3 Y at 2.25 to 2.30 Å and 1 S at 3.23 Å, where S had 5 Y at 2.74 to 2.87 Å and 1 S at 3.10 Å (of which 2 Y are now 3.10 Å away), and lies 0.4 Å off the site. At a charge of +1, it has 1 S at 1.82 Å and 3 Y at 2.36 Å, where S had 5 Y at 2.74 to 2.87 Å and 1 S at 3.10 Å (of which 2 Y are now 3.85 Å away), and lies 1.2 Å off the site.", "The remaining notes are on the crystal's structure and ground state.", "The crystal lies 17 meV per atom above another structure of this formula, one built by analogy with a form of Tm₂S₃, in space group Ia-3.", "Another structure of this formula, a measured one (COD 4030479) in space group P2_1/m, lies 7 meV per atom below the crystal.", "At its size, the gap in r²SCAN is typically 20 to 40% too narrow, by our tests, and can be under half the real one."], "on_the_method": {"known_error": "Only two deep acceptors' levels were checked, which were 0.06 and 0.13 eV deeper than measured."}}, "run_times": {"this_property": ["Our DFT code, r²SCAN single point (20 atoms, 24 k-points): 11 s on 4 vCPUs (Intel Xeon).", "Our DFT code, HSE06 single point (20 atoms, 32 k-points): 57 s on 32 vCPUs (Intel Xeon).", "Our DFT code, r²SCAN single point with band energies (20 atoms, 48 k-points, bands at 4 k-points): 18 s on 4 vCPUs (Intel Xeon).", "Our DFT code, r²SCAN DFPT Γ-point phonons, permittivity and Born charges with their ground state (20 atoms, 72 k-points, further k-points of its own for the field's response): 2.7 min on 16 vCPUs (AMD EPYC).", "pydefect, finite-size charge corrections, 13 runs: 2 to 4 s each on 4 vCPUs, summing to 39 s.", "Its runs, timed or not, include those on the perfect crystal, and the semilocal search for the defect's structures."]}}